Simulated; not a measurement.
{"film": "amorphous In–Ga–Zn oxide (In:Ga:Zn = 5:1:6)", "defect": "one added H", "method": "Plane-wave PAW DFT in VASP 6.6.1, with the potentials In_d, Ga_d_GW, Zn, O and H, at 450 eV, in a periodic amorphous cell of about 72 metal atoms, made self-consistent at the one k-point (¼, ¼, ¼). Each run begins with a rough one in PBEsol, which in a charged cell gives a BRMIX warning, as it starts from neutral atoms. Every run is a single point at a structure that r²SCAN relaxed in our DFT code, in a cell that a learned potential had quenched. A defect's structure is a minimum from a search about one site. It needn't be the lowest there, nor its charge the stable one. The cell has one defect for about 100 O, and a uniform background cancels any charge. Its O are matched to the perfect film's by the least movement, which also names any vacant site, and a distance from the defect is from the nearest of that site and its H. r²SCAN and LAK are meta-GGAs, and HSE06 is a screened hybrid. A quadrupole coupling, as NMR sees it, is C_Q = eQV_zz/h, where V_zz is the largest principal value in size of the electric field gradient at the nucleus, with the atoms at rest and no spin. η is that tensor's asymmetry, from 0 to 1, and near 1 the sign of C_Q means little. Q is 2.85783 for ²H, −25.58 for ¹⁷O, 772 for ¹¹⁵In, 107 for ⁷¹Ga and 122 for ⁶⁷Zn, in mb (Pyykkö, Mol. Phys. 116, 1328, 2018), the last good to 8%. The cores are frozen, so their polarisation is left out. The atoms described are any H, any hydroxyl's O, the nearest metal to any H on metal and, where electrons are trapped, the nearby metal or pair of metals whose spheres gain most s electrons in r²SCAN. Beside an H, those must also match the metals that hold the electrons in our DFT code. If that leaves no O or no metal, the most changed one is added, which is that within 4 Å whose 1s level the defect moves most, up or down. In, Ga and Zn count as bonded to O within 2.65, 2.35 and 2.5 Å, and to H within 2.45, 2.2 and 2.25, and H to O within 1.3.", "film's_making": "The film is modelled by 7 cubic, periodic and stoichiometric cells of 162 atoms, with no surface and no hydrogen of their own. A learned potential cooled each from a melt, at 10 K/ps from 1,900 to 700 K, at no pressure. 1 more of this film's cells was dropped for beginning to crystallise. r²SCAN relaxed the cells to zero pressure, though a cube keeps a shear stress of about 1 GPa, and aged them: it put a vacancy (neutral, and +2) or a proton at each O, or a hydride beside each metal atom, relaxed, undid that and relaxed again, and kept any form that was over 0.04 eV lower with no O–O or metal–metal bond. A wider search can still find lower ones. A sputtered or ALD film isn't made so, and its structure may differ.", "known_errors": "Against PySCF's r²SCAN with all electrons in 11 small molecules, the gradients at In, Ga and Zn were on average 10 to 12% too small with the usual potentials, and 2 to 4% with semicore ones, which free the next s and p shells. With either they were about 4% too small at O, and 3% too large at H. In four cells of amorphous InGaZnO₄, semicore potentials raised In's by 10%, Ga's by 9% and Zn's by 4%. No value here is corrected for that. In five defects' cells with the usual potentials, a cutoff of 600 eV or four k-points moved an element's in r²SCAN by under 1% on average. No larger cell was tried, and no second code has repeated a film.", "lab_check": "Against seven measured couplings of Zn, Ga and O in crystalline oxides and hydroxides, r²SCAN's median miss was 20%, which misses our bar of 15%, LAK's 20% and HSE06's 18%. r²SCAN's were 20 to 26% too small at three Ga, 43% at the one Zn, and up to 17% too large at three O. With semicore potentials, which we tried afterwards, its median miss was 18%. We found none at In or H, or in a film.", "series": "Quadrupole couplings: added H atoms in amorphous In–Ga–Zn oxide (In:Ga:Zn = 5:1:6)", "cell": {"name": "cell 3, site 73", "atoms_with_no_defect": "In30 Ga6 Zn36 O90", "side_Å": 12.78, "film's_density_g/cm³": 6.14}, "charge": "−1", "hydrogen_is": "a hydroxyl", "atoms_within_4_Å_of_the_defect_or_described_below,_by_their_numbers_in_this_cell,_xyz_in_Å": "H 162: 0.00 0.00 0.00; O 127: -0.57 0.33 0.73; O 120: 0.94 0.64 -1.55; O 102: 0.40 -2.12 -0.77; In 10: 0.09 2.45 0.91; In 3: -0.91 1.20 -2.21; In 5: 0.72 -0.24 2.59; O 130: 2.45 -0.30 1.21; Zn 60: -2.78 -0.21 0.53; Ga 33: -0.77 -2.69 0.55; O 154: 0.50 -2.30 1.88; In 28: 1.49 -1.16 -2.44; In 24: 2.21 -2.17 0.35; O 112: -2.77 0.88 -1.40; O 143: -0.81 3.04 -1.02; O 161: 2.15 2.58 0.26; O 73: -2.38 -2.09 1.28; Zn 45: 2.20 2.09 -1.66; O 87: 0.58 1.87 2.91; O 105: -1.36 -0.74 -3.20; Zn 63: 3.53 1.24 0.55; O 88: -1.89 2.99 1.64; In 1: -3.18 1.49 2.54", "about_this_form": ["Its H is bonded as at charge +1, and metals nearby trap the two further electrons. Except in Ga-rich films with no In, such forms nearly always lie over their site's form at +1 in HSE06, even with the Fermi level at the conduction edge.", "The film doesn't go back once this defect is undone, so its changes include a lasting rearrangement."], "nuclei": [{"nucleus": "²H of atom 162", "is": "a hydroxyl's H", "neighbours_(and_how_many_O_each_metal_has)": "nearest O at 0.981 and 1.93 Å; its O has In at 2.23 Å (6 O), Zn at 2.29 Å (4 O), In at 2.34 Å (6 O)", "C_Q_MHz": {"r²SCAN": 0.248, "LAK": 0.247, "HSE06": 0.25}, "η": {"r²SCAN": 0.05, "LAK": 0.05, "HSE06": 0.05}}, {"nucleus": "¹⁷O of atom 127", "is": "a hydroxyl's O", "neighbours_(and_how_many_O_each_metal_has)": "In at 2.23 Å (6 O), Zn at 2.29 Å (4 O), In at 2.34 Å (6 O); H at 0.981 Å", "from_the_defect_Å": 0.98, "in_the_perfect_film": "Zn at 1.90 Å (4 O), In at 2.10 Å (6 O), In at 2.16 Å (6 O)", "moved_from_there_Å": 0.12, "in_the_perfect_film_in_r²SCAN": {"C_Q_MHz": 4.49, "η": 0.53}, "C_Q_MHz": {"r²SCAN": -4.67, "LAK": -5.02, "HSE06": -4.67}, "η": {"r²SCAN": 0.35, "LAK": 0.31, "HSE06": 0.35}}, {"nucleus": "¹¹⁵In of atom 1", "is": "a metal with a share of the trapped electrons", "neighbours": "O at 2.15, 2.17 and 2.18 Å; nearest metal Zn at 2.67 Å", "from_the_defect_Å": 4.34, "in_the_perfect_film": "O at 2.05, 2.09, 2.10, 2.16, 2.26 and 2.42 Å; nearest metal In at 2.95 Å", "moved_from_there_Å": 0.72, "s_electrons_gained_in_r²SCAN": 0.18, "in_the_perfect_film_in_r²SCAN": {"C_Q_MHz": 249, "η": 0.84}, "C_Q_MHz": {"r²SCAN": 372, "LAK": 374, "HSE06": 391}, "η": {"r²SCAN": 0.79, "LAK": 0.86, "HSE06": 0.83}}], "other_atoms_within_4_Å": {"columns": "the atom (and its neighbours), its distance from the defect in Å, C_Q in MHz in the perfect film in r²SCAN, the same here in r²SCAN, LAK and HSE06, and η here in r²SCAN", "rows": ["O 120 (In2Zn) 1.93 5.46 3.71 3.48 3.88 0.31", "O 102 (In2Ga) 2.29 -4.91 -5.04 -4.80 5.21 0.98", "In 10 (6 O) 2.61 -86 138 138 145 0.08", "In 3 (5 O) 2.67 189 -190 -190 -198 0.64", "In 5 (6 O) 2.70 -87 157 158 165 0.77", "O 130 (In2Zn2) 2.75 -2.12 1.85 1.73 2.00 0.77", "Zn 60 (4 O) 2.84 -19.2 18.1 -17.9 -18.1 0.95", "Ga 33 (4 O) 2.85 22.5 22.6 22.5 23.2 0.73", "O 154 (In2GaZn) 3.01 3.09 3.04 2.85 3.08 0.59", "In 28 (5 O) 3.08 283 288 287 302 0.58", "In 24 (5 O) 3.11 127 -119 -119 -127 0.47", "O 112 (In3Zn) 3.23 0.66 -2.52 -2.33 -2.72 0.39", "O 143 (In3Ga, was In2Ga) 3.30 2.79 2.20 2.02 2.36 0.35", "O 161 (InZn3) 3.37 -1.28 -1.49 -1.48 -1.58 0.69", "O 73 (GaZn3) 3.42 4.50 4.74 4.47 4.91 0.84", "Zn 45 (4 O, was 5 O) 3.46 32.6 24.0 24.6 24.6 0.86", "O 87 (In2Zn, was In2Zn2) 3.51 3.27 3.96 3.66 4.24 0.53", "O 105 (In3Zn) 3.56 1.74 1.73 1.50 1.93 0.38", "Zn 63 (4 O) 3.79 14.5 -14.6 -14.9 -15.2 0.99", "O 88 (In4) 3.90 -1.69 -1.78 -1.65 -1.91 0.30"]}, "run_times": ["r²SCAN ground state, with core levels and field gradients, in VASP, 2 runs (162 to 163 atoms): 588 to 598 s each on 16 vCPUs (AMD EPYC).", "LAK ground state, with core levels and field gradients, in VASP (163 atoms): 796 s on 16 vCPUs (AMD EPYC).", "HSE06 ground state, with core levels and field gradients, in VASP (163 atoms): 3,760 s on 16 vCPUs (Intel Xeon)."]}